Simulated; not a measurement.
{"formula": "PbSeO3", "space_group": "P2_1/m", "property": "lattice thermal conductivity", "of": {"temperature_K": 300}, "method": {"name": "the phonons' Boltzmann equation with three-phonon, four-phonon and isotope scattering, and wave-like tunnelling between branches, on forces from r²SCAN+rVV10", "program": "The DFT code, phono3py 4.13 and FourPhonon 1.3, with our own scripts for the force constants", "known_error": "In our tests near 300 K, some in PBEsol, crystals that were too anharmonic for this method or had imaginary modes came out at 0.3 to 4 times the measured value."}, "notes": ["An element's sites are numbered in the order in which the structure lists them.", "Wavevectors q are in the reciprocal axes of the conventional cell.", "The vibrations are calculated without spin–orbit coupling, which can shift them with such heavy atoms.", "The remaining notes are on the crystal's structure and ground state.", "The gap in r²SCAN+rVV10 is typically 20 to 30% too narrow, by our tests.", "With spin–orbit coupling a gap in r²SCAN+rVV10 is usually too narrow, so it needn't be nearer the real one than the gap without."], "caution": "Some of these results are doubtful; see the notes after them.", "values": {"conductivity_W_per_m_K": null}, "structure": {"cell": {"a": 4.532, "b": 5.485, "c": 6.51, "beta": 106.22}, "sites": [["Pb", "2e", 0.1378, 0.25, 0.3003], ["Se", "2e", 0.4132, 0.25, 0.8399], ["O", "2e", 0.7975, 0.25, 0.8765], ["O", "4f", 0.2969, 0.0125, 0.6654]], "relaxed_in": "r²SCAN+rVV10", "starting_structure": "a measured one from the Crystallography Open Database"}, "ground_state": {"method": "r²SCAN+rVV10", "program": "dft", "energy_above_hull_meV_per_atom": 0, "magnetic_order": "none"}, "notes_on_the_results": {"notes": ["The conductivity isn't settled, since at 300 K the calculated widths of its phonons are on average 17.4% of their frequencies, counting none as over 100%, and we trust this perturbation theory only up to 8%. Without four-phonon scattering, whose calculated rates are unsure once they are so high, the mean width would be 9.2%. The fitted force constants give no imaginary phonon.", "The solution itself came to 0.77 W/(m K), as a mean over directions. That and the figures below may be far off, and count as no values. In our tests, crystals that were too anharmonic mostly came out at 0.4 to 0.9 times their measured conductivities, but CuI at 4 times. The force constants were fitted to the forces in 142 randomly displaced supercells, with Born charges found by perturbation theory with r²SCAN.", "By direction, the solution came to 0.80 W/(m K) along a, 0.78 along b and 0.63 along c, and its principal values are 0.57, 0.78 and 0.96. The lowest lies 24° from c.", "The heat capacity is 2.16 MJ/(m³ K). In displacements as large as classical thermal motion's, the cubic forces are 16% of the harmonic ones. The strongest bonds set that figure, which says little of a loosely held atom. Over all the modes, most of which carry little heat, the phonons' widths are on average 17.4% of their frequencies, and would be 9.2% without four-phonon scattering. Four-phonon collisions make 33% of the scattering of those that carry the heat.", "Half of the heat is carried by phonons below 61 cm⁻¹, and nine tenths below 456, in a spectrum that reaches 806 and whose widest gap runs from 484 to 659. Half is carried by free paths of over 1.1 nm, in modes that hold 3.3% of the heat capacity. Half is carried by phonons that are faster than 1.7 km/s, and half by those that live longer than 0.74 ps. These medians follow whichever modes still carry the heat, so more scattering can raise them.", "By frequency, in steps of 100 cm⁻¹ from zero, the shares of the heat are 59, 14, 2, 7, 11, 0 and 2%, with 4% above 700. By branch, counted from the lowest at each wavevector, the first 6 carry 8, 24, 15, 3, 3 and 2%, and the other 24 together 45%.", "These are the 8 modes with the largest shares of the heat on this mesh of 891 wavevectors, each with its number of equivalent wavevectors, its frequency, speed and lifetime, and their joint share: branch 2 at q = (0, 0, 1/9), ×2, 11 cm⁻¹, 1.9 km/s, 39 ps, 3.1%; branch 3 at q = (1/11, 0, 0), ×2, 26 cm⁻¹, 3.8 km/s, 7.4 ps, 2.8%; branch 3 at q = (0, 0, 1/9), ×2, 22 cm⁻¹, 3.7 km/s, 9.1 ps, 2.7%; branch 2 at q = (1/11, 0, 0), ×2, 14 cm⁻¹, 2.0 km/s, 22 ps, 2.4%; branch 3 at q = (1/11, 0, −1/9), ×2, 26 cm⁻¹, 3.2 km/s, 8.6 ps, 2.3%; branch 2 at q = (1/11, 0, −1/9), ×2, 12 cm⁻¹, 1.7 km/s, 25 ps, 1.9%; branch 3 at q = (0, 1/9, 0), ×2, 25 cm⁻¹, 3.3 km/s, 5.2 ps, 1.6%; branch 2 at q = (1/11, 1/9, −1/9), ×4, 20 cm⁻¹, 1.8 km/s, 10 ps, 1.4%. The modes nearest Γ also stand for the longer waves that the mesh misses, so their shares, and those of the lowest frequencies, depend on the mesh. The four-phonon rates are sampled at random, so the lifetime and share of a mode that is scattered mostly that way can be far off.", "It would be 37% higher without four-phonon scattering, the same with one isotope of each element, and the same by relaxation times, which treat every collision as resisting the flow. Tunnelling between modes gives 45% of it, or 0.34 W/(m K), which is left out of the shares of the heat above. Our own correction for the longest sound waves, which phono3py's mesh samples poorly, gives 6% of the conductivity. In grains of 100 nm, whose walls scatter every phonon, it is 0.74 W/(m K), or 96% as much. That includes 0.34 W/(m K) of tunnelling, which was calculated again with the walls' scattering added to the modes' widths. Of the heat in those grains, tunnelling aside, half is carried below 77 cm⁻¹ and nine tenths below 461, and the lowest three branches carry 42%. With tunnelling, the conductivity within such a grain is 0.76 W/(m K) along a, 0.77 along b and 0.59 along c. Tunnelling isn't calculated again for the mean values without four-phonon scattering and with one isotope of each element, but is held at 0.34 W/(m K).", "By the fitted force constants, the lowest optical mode at Γ is 55 cm⁻¹, moving the atoms mostly along b, with 89% of its kinetic energy on Pb; and the lowest mode of the waves that double the cell, at q = (1/2, 0, 0), is 14 cm⁻¹, moving the atoms mostly along b, with 43% of its kinetic energy on O (25% on O1 and 19% on O2), 40% on Pb and 16% on Se. Under 40 cm⁻¹ the fit can be off by tens of cm⁻¹, and can hide a weak instability. A mode can be low because its atoms are heavy, so these shares needn't show which atom is held most loosely.", "At 300 K its phonons are strongly damped. Heat then also shifts their frequencies, which is left out, and can change the value by a third or more.", "A separate calculation of its harmonic spectrum, by frozen waves, found no imaginary mode at its own wavevectors."]}, "run_times": {"this_property": ["Drawing of randomly displaced supercells: 2 s on 4 vCPUs (AMD EPYC).", "r²SCAN+rVV10 single point, 68 runs: from 10 s (30 atoms, 6 k-points) to 21 s (50 atoms, 4 k-points) on 4 vCPUs (AMD EPYC), summing to 17 min.", "r²SCAN+rVV10 single point, 78 runs: from 6 s (40 atoms, 2×2×2 k-mesh) to 16 s (50 atoms, 2×2×2 k-mesh) on 16 vCPUs (AMD EPYC), summing to 12 min.", "r²SCAN DFPT permittivity and Born charges with their ground state (10 atoms, 60 k-points, further k-points of its own for the field's response): 8 s on 16 vCPUs (AMD EPYC).", "phono3py and FourPhonon, phonon Boltzmann transport with three-phonon scattering and randomly sampled four-phonon processes, after a fit of force constants to given forces (10 atoms, 891 three-phonon q-points): 5.0 min on 16 vCPUs (AMD EPYC).", "Together these used 5.7 vCPU-hours."]}}